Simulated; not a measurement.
{"formula": "Ba3NiNb2O9", "space_group": "P-3m1", "property": "magnetic ordering temperature, exchange couplings and magnons", "method": {"name": "r²SCAN+U (U = 2.4 eV on Ni) fit to collinear orders' energies, with a classical Monte Carlo", "program": "The DFT code and UppASD 6.0.2", "known_error": "On oxides and fluorides with a U it was mostly too low, and came within a quarter of the measured ordering temperature for 7 of 9 in our first test but only 1 of 11 in a second, where it gave 0.1 to 2 times the measured one, and it was far too high for a ferromagnetic iodide."}, "notes": ["These values belong to the calculated collinear order, which may well not be the real one, and another order would have others.", "The couplings are from the energies of collinear orders, with the relaxed crystal held. 6 runs were made, in cells of up to 30 atoms. The k-meshes have 24 to 36 points.", "They are fitted to E = −Σ J e·e over pairs of unit vectors, so a positive J favours parallel spins. There are 3 couplings, out to 9.1 Å, which take in those of longer bonds. They have as many terms as there are energies, so nothing tests the fit.", "The model leaves out anisotropy, which can hold a collinear order against a small gain.", "The Curie–Weiss temperature is much rougher than an ordering temperature, and can have the wrong sign where couplings compete.", "A coupling's neighbours are the number of such pairs that an atom of its first site has, on average.", "With the same couplings, quantum spins S would have mean-field and Curie–Weiss temperatures (S + 1)/S times as large as these classical ones.", "With a U the couplings and magnons may still be too strong. Classical spins order too low, which can hide that in the temperature.", "The remaining notes are on the crystal's structure and ground state.", "In our tests on oxides of divalent Mn or Ni, the gap in r²SCAN with a U was mostly too narrow, by up to 1.8 eV.", "r²SCAN+U can choose the wrong magnetic order, or give one to a crystal that really has none."], "caution": "Some of these results are doubtful; see the notes after them.", "values": {"neel_temperature_K": null, "mean_field_temperature_K": null, "curie_weiss_temperature_K": -10, "model_keeps_the_order": false, "magnon_bandwidth_meV": null, "mean_spins_with_what_they_induce_μB": {"Ni": 2.0}, "chief_couplings": [{"pair": "Ni–Ni", "distance_Å": 5.77, "neighbours": 6, "spins": "67% opposed", "J_meV": -0.33}, {"pair": "Ni–Ni", "distance_Å": 7.08, "neighbours": 2, "spins": "opposed", "J_meV": -0.12}, {"pair": "Ni–Ni", "distance_Å": 9.13, "neighbours": 12, "spins": "33% opposed", "J_meV": -0.04}]}, "structure": {"cell": {"a": 5.767, "c": 7.084}, "sites": [["Ba", "1a", 0, 0, 0], ["Ba", "2d", "1/3", "2/3", 0.3356], ["Ni", "1b", 0, 0, 0.5], ["Nb", "2d", "1/3", "2/3", 0.8214], ["O", "3e", 0.5, 0, 0], ["O", "6i", 0.1714, 0.8286, 0.6741]], "relaxed_in": "r²SCAN+U (U = 2.4 eV on Ni)", "starting_structure": "a calculated one from the Open Quantum Materials Database"}, "ground_state": {"method": "r²SCAN+U", "program": "dft", "energy_above_hull_meV_per_atom": 0, "magnetic_order": "antiferromagnetic"}, "notes_on_the_results": {"notes": ["All of one atom's couplings add up to: Ni +0.72 meV. In such a sum each counts as positive where it favours this order. In the model, parallel spins lie 1.7 meV per spin above this order, with the structure held.", "Cooled in UppASD, the model ends in a spiral or canted state, 0.14 meV per spin below this order. That gain is 28.1% of the cooled state's energy. In that state the Ni–Ni pairs at 5.77 Å that are parallel in this order have a mean cosine of −0.50, and the Ni–Ni pairs at 5.77 Å that are opposed in this order have a mean cosine of −0.50.", "In a classical Monte Carlo (UppASD) the cooled state orders at 1.5 K, against 3.9 K in mean field. Since that state isn't the collinear order that was calculated, neither of its temperatures is given as a value. Its layers or chains are hardly coupled, or their couplings cancel, and a lone layer or chain of such spins never quite orders. So the Monte Carlo's figure is only an estimate: the temperature at which the order spreads across the finite sample that was simulated, or across one of its layers. Whether and where the real crystal orders would depend on its anisotropy and on quantum fluctuations, which are left out."]}, "run_times": {"this_property": ["r²SCAN+U single point, 4 runs (30 atoms, 24 k-points, spin-polarised): 13 to 19 s each on 16 vCPUs (AMD EPYC), summing to 63 s.", "r²SCAN+U single point, 2 runs (30 atoms, 36 k-points, spin-polarised): 21 to 28 s each on 4 vCPUs (AMD EPYC).", "UppASD, classical Heisenberg Monte Carlo temperature scan with the model's ground state (2 spins and 20 couplings per cell, supercells of some thousands of spins): 26 s on 16 vCPUs (Intel Xeon).", "Together these used 27 vCPU-minutes."]}}